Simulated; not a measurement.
{"formula": "Rb3As", "space_group": "P6_3/mmc", "property": "band gap under pressure", "method": {"name": "r²SCAN+rVV10, from cells of slightly less and more volume with the shape and atoms relaxed, at 0 K", "program": "our DFT code", "known_error": "In our tests of r²SCAN on nine mostly stiff crystals without moments, the gap's dE/d ln V was on average 1.0 eV from the measured one and its dE/dP 7 meV per GPa, though a soft crystal's error per GPa can be many times that."}, "caution": "Some of these results are doubtful; see the notes after them.", "values": {"gap_slope_with_pressure_meV_per_GPa": 65.8, "gap_slope_with_log_volume_eV": -0.88, "least_direct_gap_slope_with_log_volume_eV": -1.34, "hydrostatic_bulk_modulus_GPa": 13.3}, "structure": {"cell": {"a": 6.023, "c": 10.624}, "sites": [["Rb", "2b", 0, 0, 0.25], ["Rb", "4f", "1/3", "2/3", 0.5818], ["As", "2c", "1/3", "2/3", 0.25]], "relaxed_in": "r²SCAN+rVV10", "starting_structure": "a calculated one from the Materials Project"}, "ground_state": {"method": "r²SCAN+rVV10", "program": "our DFT code", "energy_above_hull_meV_per_atom": 0, "band_gap_eV": 0.14, "magnetic_order": "none"}, "repeats": [{"of": "a calculation under pressure", "report": ["This is VASP's calculation of the response to pressure, in r²SCAN+rVV10, after the crystal was relaxed again.", "Under pressure: with 1% less and more volume (steps of 0.01 in ln V), and the shape and atoms relaxed, the pressure changes by +0.13 and −0.13 GPa, which is a bulk modulus of 13.4 GPa.", "The r²SCAN+rVV10 gap changes by +7 meV when squeezed and by −9 meV when stretched, so dE/d ln V is −0.80 eV and dE/dP is 59.6 meV per GPa.", "The least direct gap changes by +12 meV when squeezed and by −13 meV when stretched, so its dE/d ln V is −1.26 eV and its dE/dP is 93.9 meV per GPa.", "To allow for noise, this repeat takes a kink 1.5 times as large as a first run would. It may leave a strained cell's shape less fully relaxed, and doesn't refine its search for the band edges."], "run_times": {"this_calculation": ["The learned potential PET-OMat, finite-difference Hessian to precondition DFT's relaxation, 4 runs (8 atoms): 9 to 11 s each on 4 vCPUs (AMD EPYC), summing to 42 s."]}}], "notes_on_the_results": {"notes": ["With 1% less and more volume (steps of 0.01 in ln V), and the shape and atoms relaxed, the pressure changes by +0.14 and −0.13 GPa, which is a bulk modulus of 13.3 GPa. Each 1% of volume changes a by 0.33% and c by 0.35%.", "The r²SCAN+rVV10 gap changes by +9 meV when squeezed and by −9 meV when stretched, so dE/d ln V is −0.88 eV and dE/dP is 65.8 meV per GPa.", "The least direct gap changes by +13 meV when squeezed and by −13 meV when stretched, so its dE/d ln V is −1.34 eV and its dE/dP is 100.2 meV per GPa.", "A slope of under 1 eV in the volume is within the method's error, so even its sign is unsure.", "The remaining notes are on the crystal's structure and ground state.", "In r²SCAN+rVV10, a gap as narrow as this crystal's is often half the real one, or less."]}, "run_times": {"this_property": ["Our DFT code, r²SCAN+rVV10 relaxation in a fixed cell, 5 runs (8 atoms, 144 k-points): from 7 s to 9 s (both of those: 1 step) on 16 vCPUs (AMD EPYC), summing to 40 s.", "Our DFT code, r²SCAN+rVV10 single point with band energies, 2 runs (8 atoms, 75 k-points, bands at 56 k-points): 7 to 11 s each on 16 vCPUs (AMD EPYC).", "Together these used 15 vCPU-minutes."]}}